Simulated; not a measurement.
{"formula": "Rb4B9S9", "space_group": "P-1", "property": "large polarons", "method": {"name": "r²SCAN, by Fröhlich's model and Feynman's solution of it, from the band masses, the Born charges and the vibrations at Γ", "program": "dft", "known_error": "In our tests on six simple semiconductors and halides, the electrons' coupling lay within 20% of the value that follows from measurements in five (listed by Devreese, arXiv:cond-mat/0004497) and was half of it in CuCl (whose measured phonon we took from memory), and holes, edges of d or f bands and compounds of Pb, Bi or Po weren't tested."}, "notes": ["Masses are in electron masses, at the polar phonons' energy from each band edge, and α is the Fröhlich coupling. The model leaves out short-range forces, which can trap a carrier whatever its α.", "Here k is in the reciprocal vectors of the cell that is given.", "The remaining notes are on the crystal's structure and ground state.", "The gap in r²SCAN is typically 20 to 30% too narrow, by our tests."], "caution": "Some of these results are doubtful; see the notes after them.", "structure": {"cell": {"a": 10.089, "b": 10.194, "c": 10.687, "alpha": 91.57, "beta": 104.69, "gamma": 109.38}, "sites": [["Rb", "2i", 0.1144, 0.376, 0.1305], ["Rb", "2i", 0.1446, 0.007, 0.3728], ["Rb", "2i", 0.253, 0.6226, 0.4716], ["Rb", "2i", 0.3188, 0.3808, 0.7529], ["B", "2i", 0.135, 0.8179, 0.6862], ["B", "2i", 0.1675, 0.763, 0.1444], ["B", "2i", 0.3315, 0.9667, 0.0179], ["B", "2i", 0.368, 0.8558, 0.9122], ["B", "2i", 0.373, 0.0245, 0.8721], ["B", "2i", 0.4253, 0.2609, 0.2532], ["B", "2i", 0.438, 0.8636, 0.0839], ["B", "2i", 0.4503, 0.1416, 0.0211], ["B", "2i", 0.4902, 0.041, 0.1489], ["S", "2i", 0.0171, 0.2604, 0.4508], ["S", "2i", 0.0231, 0.6593, 0.2033], ["S", "2i", 0.1514, 0.9105, 0.0534], ["S", "2i", 0.2152, 0.7121, 0.7982], ["S", "2i", 0.2209, 0.0121, 0.7246], ["S", "2i", 0.3394, 0.7246, 0.1707], ["S", "2i", 0.4038, 0.3754, 0.3661], ["S", "2i", 0.4057, 0.2915, 0.0794], ["S", "2i", 0.4738, 0.1076, 0.3053]], "relaxed_in": "r²SCAN", "starting_structure": "a measured one from the Crystallography Open Database"}, "values": {"electron_frohlich_coupling": null, "electron_polaron_binding_meV": null, "electron_polaron_mass_m_e": null, "hole_frohlich_coupling": null, "hole_polaron_binding_meV": null, "hole_polaron_mass_m_e": null, "mean_longitudinal_polar_phonon_meV": null}, "ground_state": {"method": "r²SCAN", "program": "dft", "energy_above_hull_meV_per_atom": 0, "magnetic_order": "none"}, "notes_on_the_results": {"notes": ["A polar vibration is so soft that the coupling depends on small errors in the forces. The lowest polar one lies at 35 cm⁻¹, and its kinetic energy is 90% Rb. Adding (2.5 meV)² to the square of each vibration's energy changes the coupling by more than our limit of 8%.", "ε∞ is 3.38 and ε₀ is 6.89, and 1/ε∞ − 1/ε₀, as a mean over directions, is 0.151. The longitudinal polar modes that screen most lie between 6 and 53 meV. One mean stands for them only roughly. Of all this, only ε∞ counts as a value.", "Electrons, at the zone-boundary point k = (−0.5, 0.5, 0.5): the conductivity mass is 1.8, and α uses ⟨√m⟩² = 2.1. Summed over the polar modes, α is 7.47, and with a mean phonon of 14 meV the length √(ħ/2mω) is 11.2 Å. The polaron is bound by 125 meV, and its mass is 130. With the band's anisotropy, the coupling is taken to add to the polaron's mass as α = 9.17 would in a round band. By direction and band, the masses run from about 0.99 to 7.7 or more, so one mass stands for them only roughly. The polaron's binding and mass are unsure, since so strongly coupled a carrier may well trap itself and hop, which a large polaron's model doesn't describe. None of these numbers for the electrons counts as a value, since they rest on that soft vibration.", "Holes, at a point near k = (0.51, 0.07, −0.41): the conductivity mass is 2.6, and α uses ⟨√m⟩² = 3.6. Summed over the polar modes, α is 9.62, and with a mean phonon of 14 meV the length √(ħ/2mω) is 8.7 Å. The polaron is bound by 180 meV, and its mass is 1000. With the band's anisotropy, the coupling is taken to add to the polaron's mass as α = 12.88 would in a round band. By direction and band, the masses run from about 1.1 to 11 or more, so one mass stands for them only roughly. The polaron's binding and mass are unsure, since so strongly coupled a carrier may well trap itself and hop, which a large polaron's model doesn't describe. None of these numbers for the holes counts as a value, since they rest on that soft vibration, and since in r²SCAN another valley at a point near k = (0.16, −0.23, 0.21), or a flat stretch of the band, lies within 0.05 eV of their edge, and the model leaves that out."]}, "run_times": {"this_property": ["r²SCAN DFPT Γ-point phonons, permittivity and Born charges with their ground state (44 atoms, 18 k-points, further k-points of its own for the field's response): 5.5 min on 16 vCPUs (Intel Xeon).", "r²SCAN single point with band energies, 6 runs (44 atoms, 18 k-points): from 21 s (bands at 14 k-points) to 2.7 min (bands at 393 k-points) on 16 vCPUs (Intel Xeon), summing to 6.5 min.", "Together these used 3.2 vCPU-hours."]}}